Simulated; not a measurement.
{"property": "adsorption energy", "adsorbate": "SnCl4", "adsorbate_name": "tin tetrachloride", "adsorbate_formula": "Cl4Sn", "surface": "α-quartz SiO₂(0001) with 9.7 geminal silanols per nm²", "series": ["Adsorption of the compounds MCl4 on α-quartz SiO₂(0001) with 9.7 geminal silanols per nm², changing the central atom M", "Adsorption of SnCl4 on hydroxylated SiO₂, changing its form and face"], "definition": "The energy of the slab with one adsorbate, less those of the relaxed clean slab and the free adsorbate, so that a negative one means binding. It has no zero-point, thermal or spin–orbit term.", "method": "Plane-wave PAW DFT in our DFT code, with a dipole correction and Gaussian smearing of 0.01 eV, extrapolated to none. r²SCAN+rVV10 relaxed the slabs at a cutoff of 570 eV with the Γ point. rev-vdW-DF2, RPBE-D3, HSE06-D3 and ωB97M-V are self-consistent single points on those structures, at 510 eV (570 for ωB97M-V). D3 is the dftd3 library's, with zero damping for RPBE and Becke–Johnson damping for HSE06. VASP 6.6.1 repeated the main single points at 600 eV, from two starts of the spins and with a free moment. The free adsorbate is in a box, at Γ. Our DFT code's cutoffs are the middle of a smooth edge, and its single points have its search for lower electronic states. The slab's runs have no spin, and that with the adsorbate was tested for a magnetic state.", "slab": "The slab was cut from the bulk crystal, with five planes of Si. Its lowest layers are held at the bulk's places, and their cut bonds are capped with OH. Its top was annealed with the learned potential PET-MAD-S 1.6, and r²SCAN+rVV10 then chose among several forms. Its cell has 35 Si, 84 O and 28 H, and one adsorbate on one side, which is 0.70 per nm².", "search": "The learned potential PET-MAD with D3 and another learned potential proposed poses from 208 starts and 48 further moves. DFT took a few steps in 10 trials, and went on to relax 4. The search was for the whole molecule, and didn't look for its reactions, whose products may lie much lower. Starts were put in contact, so a barrier may lie between the gas and a structure here.", "known_errors": "Against 14 measured energies of small molecules on hydroxylated silica, r²SCAN+rVV10 failed our check. It missed them by 0.51 eV on average (95% of their mean), mostly binding too strongly, and changes between like cases by 0.30 eV (326%). The other methods' errors in the energies were 83% in rev-vdW-DF2, 78% in RPBE-D3, 101% in HSE06-D3 and 93% in ωB97M-V. All but one of those cases set a powder against the best site of a small patch of glass, which has deep hollows and strained Si. They leave out additions across a Si–O bond, by a rule made after the first results. On quartz, the one crystal, r²SCAN+rVV10's error was 5%. None of those adsorbates had Cl or Sn. In 76 adsorptions of molecules on silicon and, less often, its oxide and nitride, mostly weak ones, the mean differences from our values corrected to CCSD(T) were 8% (0.05 eV) for r²SCAN+rVV10, 10% for rev-vdW-DF2, 12% for ωB97M-V, 15% for RPBE-D3 and 17% for HSE06-D3. In 70 random cases, two searches that were at least as thorough as this one differed by over 0.05 eV in five (by up to 1.2 eV, or about 50%), and in a sixth only one of them found a minimum with the molecule whole. So a lower structure is missed in a few per cent or more. In 25 cases, 1.3 to 2 times the area moved the energy by 0.02 eV on average (1%), and 0.19 at most. In 27 cases on nine crystalline faces, a slab half as thick again moved it by 0.01 eV on average (1%) and 0.08 at most, but on rutile TiO₂(110) the thickness moved it by up to 0.3 eV (12%).", "adsorption_energy_eV": {"r²SCAN+rVV10": -0.65, "rev-vdW-DF2": -0.44, "RPBE-D3": -0.37, "HSE06-D3": -0.61, "ωB97M-V": -0.64, "r²SCAN+rVV10 in VASP": -0.65}, "agreement": "The 5 functionals agree on the sign. They span 0.28 eV, or 43% of r²SCAN+rVV10's value.", "log10_of_the_desorption_rate_per_s": {"about": "Only an estimate, which takes the binding energy for the barrier. Its prefactor of 1e16 per second is assumed, and could be off by two or three powers of ten. Each 0.1 eV of error in the energy is about another, and r²SCAN+rVV10 mostly binds too strongly, so the true rate is probably higher, and may lie outside the range. A reaction may come first.", "150 °C": {"r²SCAN+rVV10": 8, "range_over_the_functionals": [8, 12]}, "300 °C": {"r²SCAN+rVV10": 10, "range_over_the_functionals": [10, 13]}}, "in_r²SCAN+rVV10": {"geometry": {"about": "A bond here is a distance within 0.4 Å of the sum of two covalent radii, or 0.3 Å with H.", "binding": "Its Sn is bonded to 1 O of the surface. It accepts 1 hydrogen bond.", "bonds_to_the_surface": {"adsorbate Sn (which had bonds to 4 Cl) to surface O (which had bonds to 1 H and 1 Si)": {"ang": [2.37], "bond_index_ICOBI": [0.22]}}, "hydrogen_bonds_ang": [{"surface O–H···Cl": 2.4}], "height_of_its_lowest_Cl_over_the_outermost_O_ang": 2.05, "its_most_changed_bonds_free_and_adsorbed_ang": {"Sn–Cl": [[2.295, 2.341], [2.295, 2.329], [2.295, 2.323], [2.295, 2.321]]}, "largest_move_in_the_slab_but_for_H_ang": {"O": 0.33}, "shortest_distance_to_its_periodic_images_ang": 9.17}, "parts_of_the_energy_eV": {"straining_the_slab": 0.25, "straining_the_adsorbate": 0.32, "joining_the_two_in_those_shapes": -1.22}, "rVV10's_term_within_the_whole_eV": -0.38, "bader_charges_e": {"net_on_the_adsorbate's_atoms": -0.03, "at_its_closest_bonds_before_and_after": {"adsorbate Sn (which had bonds to 4 Cl)": [2.08, 2.15], "surface O (which had bonds to 1 H and 1 Si)": [-1.47, -1.47]}}, "dipole_of_the_free_adsorbate_debye": 0.0, "shift_of_the_vacuum_level_on_adsorption_eV": 0.5, "vibrations": {"about": "Harmonic and unscaled. The slab is fixed but for atoms bonded to the adsorbate (unless 6.5 or more times as heavy as their partner), so some modes are partly the slab's. The zero-point change is with all of it fixed. The adsorbed list has only modes with over 12% of their kinetic energy on the adsorbate, so it may lack the Sn–O stretching against the surface, in which mostly the slab's lighter atom moves. Modes against the surface are rough, and those under 100 cm⁻¹ aren't listed.", "free_per_cm": [398, 396, 396, 359, 123, 122, 122], "adsorbed_per_cm": [380, 370, 366, 335, 311, 151, 140, 136, 118, 110], "change_of_zero_point_energy_on_adsorption_eV": 0.02}, "other_relaxed_structures": [{"binding": "Its Sn is bonded to 1 O of the surface. It accepts 1 hydrogen bond.", "closest_bonds": ["adsorbate Sn (which had bonds to 4 Cl) to surface O (which had bonds to 1 H and 1 Si), 2.40 Å"], "energy_from_the_same_zero_eV": -0.6}], "structure": {"about": "In Å, from the slab's nearest atom, with z along the outward normal.", "cell_ang": [[12.878, 0.0, 0.0], [-6.439, 11.153, 0.0], [0.0, 0.0, 30.0]], "adsorbate": ["Sn 0.15 -0.01 2.36", "Cl -1.27 1.82 2.02", "Cl -0.71 -2.14 2.05", "Cl 2.37 0.47 1.86", "Cl 0.25 0.02 4.68"], "nearest_atoms_of_the_slab": ["O 0.00 0.00 0.00", "H 0.21 2.42 0.24", "H -0.96 -0.07 -0.22", "H 3.76 -1.48 -0.03", "H 1.38 -2.79 -0.21", "O 0.75 2.96 -0.36", "H 5.03 0.47 -0.14", "H 0.07 -4.69 -0.04", "H 2.85 3.28 0.02", "O 1.80 -1.95 -0.47", "O 2.21 0.29 -1.56", "Si 1.03 -0.69 -1.11", "H -3.19 -1.14 -0.20", "O 4.71 -1.28 -0.06", "O -2.78 -0.28 -0.43", "O 1.03 -4.51 -0.05", "O -3.58 -2.87 -0.08", "O -2.32 1.91 -1.57", "O -1.41 -2.88 -1.58", "H -1.82 4.93 -0.09", "O -4.48 1.85 -0.04", "O 3.79 3.50 -0.04", "O 5.44 1.34 -0.34"]}}, "orbital_levels_from_the_vacuum_eV": {"about": "A thin slab's edges differ from a thick crystal's, and may be those of either face. An empty level within 1.2 eV of the vacuum is left out.", "r²SCAN+rVV10": {"clean_slab_over_the_whole_zone": {"highest_filled": -8.37, "lowest_empty": -1.91}, "free_adsorbate": {"highest_filled": -8.68, "lowest_empty": -3.93}, "with_the_adsorbate_on_the_mesh": {"highest_filled": -8.37, "lowest_empty": -4.2, "shares_of_those_on_the_adsorbate": [0.98, 0.92]}}, "HSE06": {"clean_slab_over_the_whole_zone": {"highest_filled": -9.29, "lowest_empty": -1.64}, "free_adsorbate": {"highest_filled": -9.37, "lowest_empty": -3.65}, "with_the_adsorbate_on_the_mesh": {"highest_filled": -9.04, "lowest_empty": -3.9, "shares_of_those_on_the_adsorbate": [0.98, 0.91]}}}, "runs_below": "They are those on the slab with its adsorbate, and any that ran out of memory. The references' had like inputs, and are left out with their warnings. The first steps were stopped after six on purpose, which our DFT code can call a failure.", "run_times": ["relaxations with a learned potential, and not DFT (152 atoms): 22 s on one shared H100.", "search for poses with the learned potential PET-MAD-S 1.6.0 and D3 (152 atoms): 1,908 s on 16 vCPUs (AMD EPYC).", "r²SCAN+rVV10 first steps from several poses in our DFT code, 3 runs (152 atoms): 185 to 466 s each on 8 vCPUs (AMD EPYC).", "r²SCAN+rVV10 relaxation in our DFT code, 4 runs (152 atoms): 80 to 359 s each on 8 vCPUs (AMD EPYC, Intel Xeon).", "r²SCAN+rVV10 forces at displaced structures, for vibrations, in our DFT code (152 atoms): 2,145 s on 8 vCPUs (Intel Xeon).", "r²SCAN+rVV10 single point in our DFT code, 2 runs (152 atoms): 100 to 505 s each on 8 vCPUs (AMD EPYC, Intel Xeon).", "rev-vdW-DF2 and RPBE single points in our DFT code (152 atoms): 48 s on 8 vCPUs (Intel Xeon).", "HSE06 single point in our DFT code (152 atoms): 353 s on 8 vCPUs (AMD EPYC).", "run in our DFT code that needed more memory: 1,209 s on 8 vCPUs (Intel Xeon).", "ωB97M-V single point in our DFT code (152 atoms): 880 s on 16 vCPUs (Intel Xeon)."]}